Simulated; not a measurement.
{"material": "Be(0001) on KBr(110) (rock salt structure)", "family": "metal films on oxides and halides", "design": {"metal": "Be(0001)", "substrate": "KBr(110)"}, "interface": "Be(0001) on KBr(110) (rock salt structure)", "metal_structure": "hcp", "model": "A clean film on a clean face, at 0 K. It is strained to a common cell with at least six of its atoms to a layer, and never to a smaller one or a multiple of that, even where the two lattices match, so it usually meets the face at many different sites. The work of adhesion is the work to part them, or twice the metal's surface energy if that is less. The contact angle follows from it by the Young–Dupré equation.", "method": "r²SCAN+rVV10 with PAW, in the DFT code. The learned potential PET-MAD searched for the face's reconstruction and the film's placing, and DFT relaxed the lowest that it found, with the ceramic's lower half held and the film's outer layers rigid. There is no dipole correction. Each material's crystal, the ceramic's surface energy and the metal's were calculated once beforehand, and aren't among this design's timed runs. The crystals are from the DFT code, and a surface energy whose method isn't given above is from the DFT code.", "check_against_measurements": {"summary": "The work of adhesion was compared with published wetting, mostly read at second hand (Harding 1970, Ogino 1973, Li 1992, Gladkikh 2015, and others). Nearly all is of liquid drops, whose works were divided by 0.78, the median ratio of the liquids' measured tensions to the calculated surface energies. On 46 pairs, changes were 0.73 J/m² off, against 0.84 for predicting none, but changes of substrate alone were no better than predicting none, and Fe, Co and Ni on silica came out about 1 J/m² too low. So the least change is supported only for a change of metal. A single contact angle, fitted to all pairs, does better, at 0.60. Pairs that reacted in the laboratory were left out, though some are allowed here, such as Ti on MgO. The angle was not scored, and the height and the barrier are unchecked. Three pairs that were found later, on Y₂O₃ and BaTiO₃, were missed by 0.4 to 0.6 J/m², and leave those figures nearly as they are. Only 16 of the listed crystals were compared, so the rest are unchecked, as are films of Sb, Bi and compounds.", "properties": {"work of adhesion": {"bar": "missed, with an error in a change of 0.73 J/m² where at most 0.45 was allowed, and 73% of signs right where 80% were needed", "least_change_taken_as_resolved": "0.8 J/m²"}}, "failed": {"a work of adhesion's change between two substrates": "an error in a change of 0.68 J/m², against a bar of 0.45 and 0.60 for predicting no change"}}, "work_of_adhesion_J_per_m2": 0.27, "work_to_part_J_per_m2": 0.27, "work_to_part_before_sides_relax_J_per_m2": 0.34, "work_to_part_by_PET_MAD_J_per_m2": 0.14, "given_back_as_sides_relax_J_per_m2": {"film": 0.05, "ceramic": 0.01}, "contact_angle_degrees": 150, "metal_surface_energy_J_per_m2": 1.99, "ceramic_surface_energy_mean_of_both_faces_J_per_m2": 0.32, "first_layer_above_highest_ceramic_atom_angstrom": 2.85, "first_layer_to_nearest_ceramic_atom": {"Be–Br": {"least_angstrom": 2.49, "mean_angstrom": 3.85, "film_atoms": 20, "film_atoms_near_the_least": 1, "near_means_within_angstrom": 0.35}, "Be–K": {"least_angstrom": 3.26, "mean_angstrom": 3.9, "film_atoms": 20, "film_atoms_near_the_least": 5, "near_means_within_angstrom": 0.35}}, "in_the_top_angstrom_of_a_cell_of_the_bare_face": "1 Br and 1 K", "area_angstrom2": 90.6, "film_principal_strains": [0.0226, 0.0019], "angle_as_laid_between_film_shortest_in_plane_bond_and_face_shortest_repeat_degrees": 0.0, "k_mesh": [6, 2, 1], "electron_barrier_with_HSE06_edges_eV": 3.29, "ceramic_HSE06_gap_on_its_mesh_eV": 5.69, "barrier_range_over_the_middle_atoms_eV": 0.74, "barrier_definition": "The bulk's HSE06 conduction edge, lined up on the electrostatic potential at the slab's middle atoms, less the slab's r²SCAN+rVV10 Fermi level. The range is the span of those atoms' line-ups. That span is between single sites of a thin, relaxed slab, and isn't the mean's error. In 173 test designs the innermost atoms alone moved the mean by at most about 0.25 eV.", "crystals": ["KBr is indexed in Fm-3m, with a = 6.537 Å, as DFT relaxed it. It started from the Crystallography Open Database's entry 9008650, which PET-MAD relaxed first."], "structure_relaxed_by_PET_MAD": {"cell_angstrom": [[4.622, 0.0, 0.0], [0.0, 19.61, 0.0], [0.0, 0.0, 26.672]], "elements": ["Br", "Br", "Br", "K", "K", "K", "Br", "Br", "Br", "K", "K", "K", "Br", "Br", "Br", "K", "K", "K", "Br", "Br", "Br", "K", "K", "K", "Be", "Be", "Be", "Be", "Be", "Be", "Be", "Be", "Be", "Be", "Be", "Be", "Be", "Be", "Be", "Be", "Be", "Be", "Be", "Be", "Be", "Be", "Be", "Be", "Be", "Be", "Be", "Be", "Be", "Be", "Be", "Be", "Be", "Be", "Be", "Be", "Be", "Be", "Be", "Be", "Be", "Be", "Be", "Be", "Be", "Be", "Be", "Be", "Be", "Be", "Be", "Be", "Be", "Be", "Be", "Be", "Be", "Be", "Be", "Be", "Be", "Be", "Be", "Be", "Be", "Be", "Be", "Be", "Be", "Be", "Be", "Be", "Be", "Be", "Be", "Be", "Be", "Be", "Be", "Be"], "positions_angstrom": [[0.005, 3.266, 5.5], [0.005, 9.803, 5.5], [0.005, 16.339, 5.5], [4.619, 19.605, 5.529], [4.619, 6.532, 5.529], [4.619, 13.068, 5.529], [2.311, 0.0, 7.754], [2.311, 6.537, 7.754], [2.311, 13.073, 7.754], [2.311, 3.268, 7.754], [2.311, 9.805, 7.754], [2.311, 16.342, 7.754], [0.017, 3.303, 10.123], [-0.023, 9.839, 10.144], [-0.004, 16.369, 10.138], [0.021, 0.032, 10.175], [0.006, 6.567, 10.176], [-0.028, 13.101, 10.207], [2.346, 19.67, 12.385], [2.324, 6.576, 12.392], [2.273, 13.118, 12.445], [2.346, 3.328, 12.45], [2.258, 9.834, 12.494], [2.301, 16.407, 12.476], [3.776, 19.145, 15.738], [6.072, 19.143, 15.721], [4.921, 21.111, 15.754], [3.769, 23.064, 15.764], [7.238, 21.114, 15.746], [6.081, 23.062, 15.781], [4.921, 25.02, 15.742], [3.779, 26.996, 15.736], [7.239, 25.012, 15.731], [6.071, 26.998, 15.721], [4.928, 28.951, 15.748], [3.782, 30.906, 15.745], [7.242, 28.949, 15.791], [6.081, 30.903, 15.758], [4.922, 32.878, 15.743], [3.781, 34.84, 15.752], [7.245, 32.874, 15.688], [6.077, 34.841, 15.766], [4.928, 36.8, 15.751], [7.238, 36.792, 15.787], [4.924, 18.509, 17.588], [7.236, 18.512, 17.577], [6.077, 20.469, 17.573], [4.923, 22.428, 17.589], [3.773, 20.467, 17.579], [7.238, 22.431, 17.59], [6.079, 24.394, 17.586], [4.926, 26.35, 17.581], [3.771, 24.392, 17.587], [7.238, 26.355, 17.558], [6.078, 28.312, 17.587], [4.926, 30.272, 17.586], [3.776, 28.31, 17.589], [7.24, 30.277, 17.588], [6.082, 32.238, 17.567], [4.924, 34.194, 17.588], [3.772, 32.235, 17.576], [7.24, 34.196, 17.571], [6.077, 36.159, 17.592], [3.775, 36.158, 17.589], [3.77, 19.144, 19.387], [6.082, 19.144, 19.387], [4.926, 21.105, 19.387], [3.77, 23.066, 19.387], [7.237, 21.105, 19.387], [6.082, 23.066, 19.387], [4.926, 25.027, 19.387], [3.77, 26.988, 19.387], [7.237, 25.027, 19.387], [6.082, 26.988, 19.387], [4.926, 28.949, 19.387], [3.77, 30.91, 19.387], [7.237, 28.949, 19.387], [6.082, 30.91, 19.387], [4.926, 32.871, 19.387], [3.77, 34.832, 19.387], [7.237, 32.871, 19.387], [6.082, 34.832, 19.387], [4.926, 36.793, 19.387], [7.237, 36.793, 19.387], [4.926, 18.49, 21.172], [7.237, 18.49, 21.172], [6.082, 20.451, 21.172], [4.926, 22.412, 21.172], [3.77, 20.451, 21.172], [7.237, 22.412, 21.172], [6.082, 24.373, 21.172], [4.926, 26.334, 21.172], [3.77, 24.373, 21.172], [7.237, 26.334, 21.172], [6.082, 28.295, 21.172], [4.926, 30.256, 21.172], [3.77, 28.295, 21.172], [7.237, 30.256, 21.172], [6.082, 32.217, 21.172], [4.926, 34.178, 21.172], [3.77, 32.217, 21.172], [7.237, 34.178, 21.172], [6.082, 36.139, 21.172], [3.77, 36.139, 21.172]]}, "structure_relaxed_by_DFT": {"cell_angstrom": [[4.622, 0.0, 0.0], [0.0, 19.61, 0.0], [0.0, 0.0, 26.672]], "elements": ["Br", "Br", "Br", "K", "K", "K", "Br", "Br", "Br", "K", "K", "K", "Br", "Br", "Br", "K", "K", "K", "Br", "Br", "Br", "K", "K", "K", "Be", "Be", "Be", "Be", "Be", "Be", "Be", "Be", "Be", "Be", "Be", "Be", "Be", "Be", "Be", "Be", "Be", "Be", "Be", "Be", "Be", "Be", "Be", "Be", "Be", "Be", "Be", "Be", "Be", "Be", "Be", "Be", "Be", "Be", "Be", "Be", "Be", "Be", "Be", "Be", "Be", "Be", "Be", "Be", "Be", "Be", "Be", "Be", "Be", "Be", "Be", "Be", "Be", "Be", "Be", "Be", "Be", "Be", "Be", "Be", "Be", "Be", "Be", "Be", "Be", "Be", "Be", "Be", "Be", "Be", "Be", "Be", "Be", "Be", "Be", "Be", "Be", "Be", "Be", "Be"], "positions_angstrom": [[0.005, 3.266, 5.5], [0.005, 9.803, 5.5], [0.005, 16.339, 5.5], [4.619, 19.605, 5.529], [4.619, 6.532, 5.529], [4.619, 13.068, 5.529], [2.311, 0.0, 7.754], [2.311, 6.537, 7.754], [2.311, 13.073, 7.754], [2.311, 3.268, 7.754], [2.311, 9.805, 7.754], [2.311, 16.342, 7.754], [-0.005, 3.29, 10.083], [0.008, 9.878, 10.146], [0.008, 16.317, 10.14], [-0.011, 0.029, 10.089], [-0.002, 6.55, 10.094], [0.052, 13.099, 10.186], [2.29, 19.667, 12.296], [2.307, 6.546, 12.303], [2.447, 13.137, 12.675], [2.304, 3.3, 12.306], [2.322, 9.745, 12.378], [2.322, 16.48, 12.37], [3.764, 19.128, 15.53], [6.055, 19.125, 15.495], [4.904, 21.102, 15.539], [3.754, 23.052, 15.556], [7.224, 21.106, 15.542], [6.062, 23.05, 15.577], [4.905, 25.007, 15.55], [3.765, 26.984, 15.528], [7.222, 24.997, 15.522], [6.053, 26.984, 15.507], [4.906, 28.931, 15.541], [3.756, 30.876, 15.563], [7.22, 28.932, 15.595], [6.054, 30.87, 15.57], [4.895, 32.874, 15.556], [3.766, 34.83, 15.553], [7.213, 32.854, 15.164], [6.044, 34.832, 15.569], [4.907, 36.783, 15.544], [7.218, 36.768, 15.591], [4.908, 18.498, 17.379], [7.22, 18.503, 17.366], [6.062, 20.462, 17.361], [4.906, 22.42, 17.383], [3.754, 20.462, 17.374], [7.22, 22.423, 17.391], [6.062, 24.383, 17.381], [4.908, 26.344, 17.376], [3.755, 24.382, 17.381], [7.219, 26.347, 17.343], [6.058, 28.307, 17.386], [4.905, 30.268, 17.38], [3.756, 28.306, 17.387], [7.219, 30.266, 17.394], [6.064, 32.231, 17.332], [4.906, 34.186, 17.392], [3.748, 32.228, 17.346], [7.219, 34.189, 17.352], [6.06, 36.145, 17.388], [3.757, 36.145, 17.382], [3.752, 19.135, 19.189], [6.063, 19.135, 19.189], [4.908, 21.096, 19.189], [3.752, 23.057, 19.189], [7.219, 21.096, 19.189], [6.063, 23.057, 19.189], [4.908, 25.018, 19.189], [3.752, 26.979, 19.189], [7.219, 25.018, 19.189], [6.063, 26.979, 19.189], [4.908, 28.94, 19.189], [3.752, 30.901, 19.189], [7.219, 28.94, 19.189], [6.063, 30.901, 19.189], [4.908, 32.862, 19.189], [3.752, 34.823, 19.189], [7.219, 32.862, 19.189], [6.063, 34.823, 19.189], [4.908, 36.784, 19.189], [7.219, 36.784, 19.189], [4.908, 18.481, 20.974], [7.219, 18.481, 20.974], [6.063, 20.442, 20.974], [4.908, 22.403, 20.974], [3.752, 20.442, 20.974], [7.219, 22.403, 20.974], [6.063, 24.364, 20.974], [4.908, 26.325, 20.974], [3.752, 24.364, 20.974], [7.219, 26.325, 20.974], [6.063, 28.286, 20.974], [4.908, 30.247, 20.974], [3.752, 28.286, 20.974], [7.219, 30.247, 20.974], [6.063, 32.208, 20.974], [4.908, 34.169, 20.974], [3.752, 32.208, 20.974], [7.219, 34.169, 20.974], [6.063, 36.13, 20.974], [3.752, 36.13, 20.974]]}, "notes_on_the_results": {"warnings": ["The ceramic's top, from which the height is taken, is at its highest Br, and 0.28 Å above the bare face's. Of the atoms in its outer 1 Å, 1 of 3 Br has risen by 0.29 Å. The rest have kept their heights within 0.1 Å."]}, "run_times": ["search of a film's placings with PET-MAD (104 atoms): 98 s on 16 vCPUs (AMD EPYC).", "r²SCAN+rVV10 relaxation of a slab, 5 runs (24 to 104 atoms): 22 to 164 s each on 16 vCPUs (AMD EPYC, Intel Xeon).", "r²SCAN+rVV10 relaxation of a joined cell (104 atoms): 140 s on 16 vCPUs (AMD EPYC).", "r²SCAN+rVV10 relaxation of a bare slab, 2 runs (24 atoms): 19 to 32 s each on 16 vCPUs (AMD EPYC).", "r²SCAN+rVV10 relaxation of a bare film in the DFT code, 2 runs (80 atoms): 78 to 84 s each on 16 vCPUs (AMD EPYC, Intel Xeon).", "r²SCAN+rVV10 single point of a crystal (2 atoms): 4 s on 16 vCPUs (AMD EPYC).", "HSE06 single point of a crystal (2 atoms): 8 s on 16 vCPUs (AMD EPYC).", "r²SCAN+rVV10 single point of a joined cell (104 atoms): 14 s on 16 vCPUs (AMD EPYC)."]}